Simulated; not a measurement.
{"step": "Rh(acac)(cod)* → Rh(cod)* + acac*", "abbreviations": {"acac": "acetylacetonate, C5H7O2", "cod": "1,5-cyclooctadiene, C8H12"}, "face": "Rh(100)", "about": "Part of a network of reactions for the thermal atomic layer deposition of Rh on itself. The slab was cut from the crystal at rev-vdW-DF2's lattice (a = 3.811 Å), and is 7.6 Å thick, with its lowest 60% of atoms held. In rev-vdW-DF2 its surface energy is 14% above that of the lowest face that was tried, (111). In rev-vdW-DF2's tests of this slab with Cl, CO and an adatom, a finer k-mesh than the energies' moved an energy of adsorption by up to 0.01 eV (0.6%), a wider cell (where the site was the same) by 0.007 eV (0.4%), and more held layers by 0.02 eV (1.1%), where the percentages are of those energies' mean size.", "method": "Plane-wave PAW DFT in our DFT code. rev-vdW-DF2 made the structures and vibrations, from starts that learned potentials proposed, and r²SCAN+rVV10, optB88-vdW and RPBE are single points on those structures. optB88-vdW is close kin to rev-vdW-DF2, so their agreement shows little, and RPBE has no dispersion, so it binds large fragments too weakly. A star marks what is adsorbed. Each fragment is alone in its cell on a clean face, where a film that grows is crowded and rough. Energies are electronic, with no zero-point energy unless they say so. The slab is Rh125, with its lowest 75 atoms held, in a cell of 1.82 nm² by 27.5 Å, with a dipole correction. Its k-mesh is 2×2 shifted for structures and 3×3 shifted for energies, which are extrapolated from a Gaussian smearing of 0.2 eV. Each energy had a search for lower electronic states. rev-vdW-DF2's also tested for a magnet, and the other methods have spin only where it found one. Wavenumbers are with the slab held still, so by the reduced mass the stretch of a bond to one of its atoms is too low, by up to about half where that atom is much the lighter. Reactants and products are each at their lowest found, and apart, from runs that aren't among those timed here. For a metal complex that any cycle doses, a whole silane, H2, O2, O3 and N2O, that is only among the forms in which it lands from the gas. Free molecules and solids were relaxed in rev-vdW-DF2 too, in cells and meshes of their own, and each method has one cutoff for them and the slab. Atoms count as bonded within 1.22 times the sum of their covalent radii plus 0.1 Å, and hollows of different stacking aren't told apart.", "search": "The learned potential PET-MAD began 32 scans, and refined the lowest, which it also tried at 24 other places. Another learned potential climbed from 32 copies of the lowest tops. DFT tried 1 of the lowest paths, and a lower one may exist. Moves between sites and conformers are taken to be faster than the step. One calculator jumped between all these structures, which is the likely cause of any warning on its trajectory's energy.", "known_errors": ["Against 15 barriers of small molecules on Ru, Rh, Ir and NiAl, derived from measurements (three are those of functionals that match molecular beams, one of them RPBE), the mean absolute error was 0.41 eV (46% of the mean size) in rev-vdW-DF2, 0.50 (55%) in r²SCAN+rVV10, 0.35 (39%) in optB88-vdW and 0.16 (18%) in RPBE. On average rev-vdW-DF2 put the 7 from the gas 0.56 eV (77%) too low, the 5 splittings on the surface 0.29 eV (31%) too low and the 3 recombinations 0.28 eV (22%) too high. In rev-vdW-DF2, 29 differences between them of over 0.2 eV (0.87 on average) were 58% off, and 86% had the right sign. So rev-vdW-DF2 missed our pass mark (0.2 eV and 25%, with differences under 50% off and 85% right in sign). RPBE met it. Trends between faces are barely tested. No measured case had a halogen, a precursor or a large ligand, or was on Mo or a silicide.", "In all 26 whole reactions that were checked against tabulated enthalpies (of metal halides, carbonyls and RuO₄), all four methods put the way from the gaseous precursor to the film too far uphill, by a mean 1.6 to 1.9 eV a molecule (47% to 57% of the mean size). Their spread doesn't show this error, and how it's shared among the steps is unknown.", "A random 162 steps were searched again on PET-MAD alone, about three times as hard and from another seed. In rev-vdW-DF2 its top was over 0.1 eV lower (about 14% of a typical barrier) in 24, and that much higher in 11. Only 10 of the lower ones were converged saddles that lead to the products, and those were at most 0.5 eV lower.", "As a test of the program alone, VASP made r²SCAN+rVV10 single points on the same structures for 1099 steps of smaller fragments without spin. Its barriers differed from our DFT code's by a mean 0.004 eV (0.6% of their mean size), and by at most 0.03."], "outcome": "The top is a saddle that was converged on DFT's forces, with a negative curvature along its mode. DFT relaxations from its two sides gave the structures before and after it. Those could stop at 0.05 eV/Å, so either may be a shelf and no true minimum. The Rh–O distance is already 2.49 Å in the minimum before this saddle, which is past what counts as a bond. DFT also followed that first stretch, and its top lies 0.50 eV lower in rev-vdW-DF2, though that is no converged saddle.", "top_above_the_reactants_eV": {"rev-vdW-DF2": 0.53, "r²SCAN+rVV10": 0.67, "optB88-vdW": 0.43, "RPBE": -0.03, "range": "0.70 eV, 169% of their mean size (0.24 eV without RPBE)"}, "top_above_the_free_molecule_eV": {"rev-vdW-DF2": -2.74, "r²SCAN+rVV10": -3.33, "optB88-vdW": -2.81, "RPBE": -0.01, "range": "3.32 eV, 149% of their mean size (0.59 eV without RPBE)", "signs": "too near zero to tell"}, "reaction_energy_eV": {"rev-vdW-DF2": -0.29, "r²SCAN+rVV10": -0.17, "optB88-vdW": -0.32, "RPBE": -0.85, "range": "0.68 eV, 167% of their mean size (0.15 eV without RPBE)", "signs": "agree"}, "rates": {"about": "By transition-state theory, at kT/h over the highest in free energy of the top and the two sides, with no tunnelling, diffusion or count of equivalent paths. Where two fragments meet, a constant is per site, and is to be multiplied by both coverages. The adsorbate's atoms vibrate harmonically on a rigid slab, with imaginary modes and those under 50 cm⁻¹ raised to that, which understates the entropy of what is loosely bound.", "°C": [200, 300, 400], "forward": {"rev-vdW-DF2_zero_point_change_to_the_top_eV": 0.01, "rev-vdW-DF2_prefactor_over_the_top_at_300_°C_per_s": "2.2e+13", "log10_rate_constant_per_s": {"rev-vdW-DF2": [7.5, 8.6, 9.3], "r²SCAN+rVV10": [5.9, 7.3, 8.2], "optB88-vdW": [8.6, 9.5, 10.1], "RPBE": [13.0, 13.1, 13.1], "range": [7.1, 5.8, 4.9], "range_without_RPBE": [2.7, 2.2, 1.9]}}, "backward": {"rev-vdW-DF2_zero_point_change_to_the_top_eV": 0.0, "rev-vdW-DF2_prefactor_over_the_top_at_300_°C_per_s": "2.6e+12", "log10_rate_constant_per_s": {"rev-vdW-DF2": [3.7, 5.3, 6.3], "r²SCAN+rVV10": [3.5, 5.0, 6.1], "optB88-vdW": [4.5, 5.9, 6.9], "RPBE": [3.2, 4.8, 5.9], "range": [1.3, 1.1, 1.0], "range_without_RPBE": [1.0, 0.9, 0.8]}}, "from_the_gas": {"about": "Of an ideal gas that is trapped at every collision, and then either leaves or takes this step, on 15 sites a nm².", "collisions_per_site_and_s_at_10_Pa": [4600.0, 4200.0, 3800.0], "log10_chance_per_collision": {"rev-vdW-DF2": [0.0, 0.0, 0.0], "r²SCAN+rVV10": [0.0, 0.0, 0.0], "optB88-vdW": [0.0, 0.0, 0.0], "RPBE": [-6.4, -6.4, -6.3], "range": [6.4, 6.4, 6.3], "range_without_RPBE": [0.0, 0.0, 0.0]}}}, "in_rev-vdW-DF2": {"apart": {"Rh(acac)(cod)*": "Rh to 4 Rh; C to 1 Rh (×3); O to 1 Rh (×2); C to 2 Rh; H to 1 Rh", "Rh(cod)*": "Rh to 4 Rh", "acac*": "C to 1 Rh (×2); O to 1 Rh (×2); C to 2 Rh"}, "along_the_path": {"before": {"eV_against_the_top_on_the_structures_mesh": -0.5, "parting_Rh1–O7_Å": 2.49, "bonded": "Rh to 4 Rh; C to 1 Rh (×2); O to 1 Rh (×2); C to 2 Rh"}, "top": {"eV_against_the_top_on_the_structures_mesh": 0.0, "parting_Rh1–O7_Å": 3.32, "bonded": "Rh to 2 Rh; C to 1 Rh (×2); O to 1 Rh (×2); C to 2 Rh"}, "after": {"eV_against_the_top_on_the_structures_mesh": -0.93, "parting_Rh1–O7_Å": 4.82, "bonded": "Rh to 4 Rh; C to 1 Rh (×2); O to 1 Rh (×2); C to 2 Rh"}}, "at_the_top": {"bonds_to_the_slab_Å": {"Rh1–Rh(s)": [2.54, 2.58], "C6–Rh(s)": [2.15], "O7–Rh(s)": [2.03], "C8–Rh(s)": [2.34, 2.35], "C10–Rh(s)": [2.15], "O15–Rh(s)": [2.03]}, "own_bonds_Å": {"C2–C6": 1.51, "C6–O7": 1.33, "C6–C8": 1.47, "C8–C10": 1.47, "C10–C11": 1.51, "C10–O15": 1.33, "Rh1–C16": 2.15, "Rh1–C18": 2.15, "C16–C18": 1.41, "C18–C20": 1.52, "C20–C23": 1.54, "Rh1–C26": 2.13, "C23–C26": 1.51, "Rh1–C28": 2.17, "C26–C28": 1.41, "C28–C30": 1.52, "C16–C33": 1.51, "C30–C33": 1.54}, "bader_charge_e": -0.41, "bader_charges_e": {"Rh1": 0.3, "C2": 0.02, "C6": 0.6, "O7": -1.01, "C8": -0.14, "C10": 0.6, "C11": 0.02, "O15": -1.01, "C16": -0.07, "C18": -0.08, "C20": 0.05, "C23": 0.05, "C26": -0.08, "C28": -0.09, "C30": 0.05, "C33": 0.05}, "work_function_eV": {"clean": 5.37, "with_it": 4.5}, "d_band_centre_of_the_bonded_atoms_when_clean_eV": -1.69, "largest_move_of_a_slab_atom_Å": 0.13, "wavenumbers_cm-1": "41i 35 41 50 63 77 104 109 135 139 162 171 174 199 217 218 221 250 264 306 308 311 338 355 371 411 413 446 452 481 526 530 576 598 660 663 749 751 801 804 811 828 846 852 869 881 917 945 952 961 970 973 981 983 987 1053 1066 1110 1137 1145 1154 1166 1200 1207 1220 1222 1242 1279 1284 1313 1318 1333 1336 1351 1352 1354 1400 1402 1409 1411 1412 1415 1434 1451 1457 1463 2888 2895 2897 2897 2931 2948 2949 2951 2954 2969 2979 2980 2991 2999 3020 3021 3026 3042 3052", "structure_Å": "Rh1 0.00 0.00 2.12; C2 -5.01 -2.30 2.97; H3 -4.71 -3.30 2.64; H4 -6.11 -2.23 2.94; H5 -4.67 -2.16 4.01; C6 -4.35 -1.25 2.10; O7 -3.03 -1.36 2.03; C8 -5.02 0.06 1.98; H9 -6.04 0.06 2.37; C10 -4.35 1.36 2.09; C11 -5.02 2.41 2.96; H12 -4.71 3.42 2.63; H13 -4.68 2.29 4.00; H14 -6.11 2.34 2.93; O15 -3.03 1.48 2.02; C16 -0.37 1.50 3.62; H17 -0.85 2.33 3.09; C18 1.02 1.35 3.44; H19 1.51 2.09 2.80; C20 1.94 0.61 4.40; H21 1.54 0.68 5.42; H22 2.92 1.12 4.42; C23 2.15 -0.86 3.99; H24 2.98 -0.92 3.26; H25 2.47 -1.47 4.86; C26 0.94 -1.48 3.34; H27 1.15 -2.34 2.69; C28 -0.40 -1.33 3.78; H29 -1.13 -2.04 3.37; C30 -0.82 -0.58 5.03; H31 -0.02 -0.63 5.78; H32 -1.69 -1.09 5.47; C33 -1.20 0.88 4.72; H34 -1.13 1.50 5.64; H35 -2.25 0.92 4.39; Rh(s) 0.34 -1.31 -0.04; Rh(s) 0.34 1.40 -0.02; Rh(s) -5.09 -1.33 0.08; Rh(s) -2.34 -1.33 0.12; Rh(s) -5.09 1.42 0.08; Rh(s) -2.34 1.42 0.11"}}, "notes": ["Whatever has over nine atoms other than H is in a wider cell than the rest. Each energy is taken against its own cell's clean slab.", "In RPBE the top lies below the reactants or the products, so the barrier is only the rise to the higher of those."], "run_times": ["a search for a fragment's poses with the learned potential PET-MAD (160 atoms): 2,847 s on 16 vCPUs (AMD EPYC).", "a search for a step's saddles with the learned potential PET-MAD (160 atoms): 3,501 s on 16 vCPUs (AMD EPYC).", "rev-vdW-DF2 search for a saddle and its ends in our DFT code, with the learned potential PET-MAD choosing the steps, 2 runs (160 atoms): 1,735 to 2,651 s each on 16 vCPUs (AMD EPYC).", "rev-vdW-DF2 relaxation of a slab in our DFT code (125 atoms): 209 s on 16 vCPUs (Intel Xeon).", "a run of our DFT code that needed more memory, 2 runs (125 to 160 atoms): 280 to 1,071 s each on 16 vCPUs (AMD EPYC, Intel Xeon).", "rev-vdW-DF2 single point on a slab in our DFT code, with a search for lower electronic states, 2 runs (125 to 160 atoms): 713 to 957 s each on 32 vCPUs (AMD EPYC, Intel Xeon).", "r²SCAN+rVV10 single point on a slab in our DFT code, with a search for lower electronic states, 2 runs (125 to 160 atoms): 551 to 708 s each on 16 vCPUs (AMD EPYC, Intel Xeon).", "optB88-vdW single point on a slab in our DFT code, with a search for lower electronic states, 2 runs (125 to 160 atoms): 224 to 272 s each on 16 vCPUs (AMD EPYC).", "RPBE single point on a slab in our DFT code, with a search for lower electronic states, 2 runs (125 to 160 atoms): 101 to 170 s each on 16 vCPUs (AMD EPYC).", "rev-vdW-DF2 single point on a slab in our DFT code, with a search for lower electronic states (125 atoms): 273 s on 16 vCPUs (Intel Xeon).", "searches for saddles and their ends with a learned potential, and not DFT (160 atoms): 34 s on one shared H100.", "rev-vdW-DF2 force constants of an adsorbate by finite differences in our DFT code, 6 runs (160 atoms): 1,726 to 4,557 s each on 16 vCPUs (AMD EPYC, Intel Xeon)."]}